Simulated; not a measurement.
{"formula": "Cs4B9S9", "space_group": "P-1", "property": "refractive index and optical absorption", "method": {"name": "r²SCAN by independent particles, moved to HSE06's gap, without excitons, local fields, phonons or spin–orbit coupling", "program": "dft", "known_error": "In our tests on 54 crystals with direct gaps over 1.2 eV, it missed the refractive index measured below the gap by 3% on average, while Abbe numbers were about a quarter too high, and absorption near the edge was often only half the measured."}, "notes": ["Coordinates of k are in the reciprocal axes of the conventional cell.", "The remaining notes are on the crystal's structure and ground state.", "The gap in r²SCAN is typically 20 to 30% too narrow, by our tests."], "values": {"refractive_index_at_long_wavelengths": 1.92, "electronic_permittivity": 3.7, "refractive_index_at_589_nm": 1.98, "refractive_index_at_589_nm_by_polarisation": {"at 18° from b": 1.97, "at 34° from a": 1.98, "at 44° from c": 1.99}, "birefringence_at_long_wavelengths": 0.014, "birefringence_at_589_nm": 0.016, "abbe_number": 23, "onset_of_direct_absorption_at_1_per_μm_eV": 4.26, "onset_above_band_gap_eV": 0.13, "onset_of_direct_absorption_at_10_per_μm_eV": 4.57, "direct_absorption_at_589_nm_per_μm": 0, "efficiency_of_an_ideal_solar_cell_0.5_μm_thick_by_direct_absorption_percent": 0.0}, "structure": {"cell": {"a": 10.432, "b": 10.465, "c": 10.966, "alpha": 103.44, "beta": 92.16, "gamma": 109.7}, "sites": [["Cs", "2i", 0.0108, 0.1492, 0.3786], ["Cs", "2i", 0.3706, 0.1137, 0.13], ["Cs", "2i", 0.3821, 0.3156, 0.7594], ["Cs", "2i", 0.3787, 0.7445, 0.5297], ["B", "2i", 0.024, 0.3787, 0.8772], ["B", "2i", 0.0315, 0.6618, 0.98], ["B", "2i", 0.0413, 0.4906, 0.1456], ["B", "2i", 0.1332, 0.5615, 0.9179], ["B", "2i", 0.1395, 0.454, 0.0222], ["B", "2i", 0.1414, 0.628, 0.0843], ["B", "2i", 0.1793, 0.8522, 0.3007], ["B", "2i", 0.2302, 0.8237, 0.8565], ["B", "2i", 0.2574, 0.4288, 0.2501], ["S", "2i", 0.0107, 0.232, 0.7362], ["S", "2i", 0.0851, 0.8353, 0.9433], ["S", "2i", 0.1079, 0.4749, 0.2985], ["S", "2i", 0.2577, -0.0007, 0.4314], ["S", "2i", 0.2688, 0.6593, 0.8333], ["S", "2i", 0.2823, 0.776, 0.1935], ["S", "2i", 0.2864, 0.4115, 0.0812], ["S", "2i", 0.3296, 0.9651, 0.7981], ["S", "2i", 0.3697, 0.4067, 0.3607]], "relaxed_in": "r²SCAN", "starting_structure": "a measured one from the Crystallography Open Database"}, "ground_state": {"method": "r²SCAN", "program": "dft", "energy_above_hull_meV_per_atom": 0, "magnetic_order": "none"}, "notes_on_the_results": {"notes": ["Every transition is moved up by 0.68 eV, which makes the least direct gap 4.15 eV, as in HSE06. The band gap in HSE06 is 4.12 eV, and without phonons nothing is absorbed between the two.", "The transition across r²SCAN's least direct gap, at the zone-boundary point k = (0.5, −0.5, 0.5), is weak: its Kane energy 2|p|²/m is 0.04 eV, as a mean over polarisations. The first transition at that point whose mean Kane energy is 1 eV or more lies 0.55 eV higher.", "The polarisations' onsets lie close together: their spread, from where one reaches 1 per μm to where all do, is 0.08 eV.", "Up to 11 eV, the mean ε₂, smoothed by 0.1 eV, has peaks of 3.1 at 5.4 eV, 5.2 at 7.6 eV, 4.9 at 8.8 eV and 4.7 at 9.4 eV.", "The onsets share the error of HSE06's gap. In our tests on crystals other than halides to which it gave 4 to 6 eV, HSE06 missed 14 measured band gaps by 0.4 eV on average, nearly always too narrow, and 28 edges of absorption by as much, either way."]}, "run_times": {"this_property": ["HSE06 single point with band energies (44 atoms, 8 k-points, bands at 5 k-points): 79 s on 32 vCPUs (AMD EPYC).", "r²SCAN single point with independent-particle optics, 2 runs (44 atoms, 18 k-points): 32 s (1 k-point for the optics, 87 empty bands) and 12 min (197 empty bands, k·p interpolation between the k-points) on 16 vCPUs (AMD EPYC).", "Together these used 4.1 vCPU-hours."]}}